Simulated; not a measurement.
{"subject": "Diffusion of one Ge adatom on Ti(0001)", "series": ["Adatoms on Ti(0001), in which the adatom changes", "Ge adatoms on metals' close-packed faces, in which the substrate's metal changes"], "substrate": "The cell has Ti₆₄ and one adatom, in 11.60 × 11.60 Å at 60°, and is 22.2 Å high. It was cut from the hcp crystal (a = 2.901 Å in PBEsol, and r²SCAN+rVV10's c/a of 1.580), with close-packed rows along x, and its lowest 32 atoms are held. In PBEsol the slab's moments of over 0.3 μB are all parallel. The clean slab was relaxed in each semilocal method, also from one random shake, which found nothing lower by over 0.02 eV. No other reconstruction was tried, whatever the real face does.", "method": {"PBEsol": "Plane-wave PAW in the DFT code, with a cutoff of 420 eV (the middle of a smooth one), 3 × 3 k-points centred on Γ, Gaussian smearing of 0.15 eV extrapolated to zero, and a dipole correction. Spin is collinear, with a free moment. Each site and saddle is converged to 0.03 eV/Å on DFT's own forces, and each saddle's DFT curvature along its path is negative or nearly zero, unless a doubt says otherwise. Forces had an SCF tolerance of 1e-6 eV an atom, which is looser than the default. Each energy had the default, and the program's search for lower electronic states. In a magnetic slab that search keeps the order of the slab's moments.", "r²SCAN+rVV10": "Converged in the same way at its own lattice constant (+0.9%), with a cutoff of 450 eV. PBEsol's points didn't give its barriers, so it had a search of its own, from those paths.", "RPBE": "Converged in the same way at its own lattice constant (+2.3%), with a cutoff of 420 eV. PBEsol's points didn't give its barriers, so it had a search of its own, from those paths.", "search": "The learned potential PET-MAD-S v1.6.0 and then PET-OMAD-S v1.0.0, corrected to this case's 45 PBEsol points, proposed the structures. From 6 unlike places it found 2 sites and traced 2 paths between sites, and 6 exchanges with one surface atom, of which DFT followed the lowest if it came within about 0.6 eV of the hops. Every energy here is DFT's, but which sites a saddle joins, and the stability of each point in other directions, rest on that corrected potential. An exchange that DFT didn't follow can still end far below the adatom's lowest site.", "left_out": "The energies have no zero-point or thermal part, and no spin–orbit coupling. The cell is neutral, and the surface has no defects but those named."}, "known_errors": ["Against 87 measured barriers on flat faces, mostly of metals, r²SCAN+rVV10's median error is 26% (0.08 eV), more often too high than too low, which misses our mark of 20%. Between cases that share an adatom or a substrate and differ by over 0.1 eV, it has the right order in 169 of 186 pairs, with a mean error of 47% of the mean difference. The measurements have errors too, and those of different laboratories sometimes differ severalfold. On the 67 that all three have, the median errors are 25% in r²SCAN+rVV10, 26% in PBEsol and 19% in RPBE.", "Against 26 measured adsorption energies of metal atoms, nearly all on metals, r²SCAN+rVV10's median error is 26% (0.53 eV; always guessing the measured median gives 15%), and it binds too strongly in 21. That misses our mark of 10%.", "A harder search from other starts, begun on another potential, was made for 24 random cases of this sort. It changed none of 31 barriers by over 0.03 eV, and 2 more had a value in only one of the searches. Rearranged structures are only met by chance, and it met one over 0.1 eV below the usual search's lowest in 1 of those cases. In one its lowest site was 1.6 eV (20%) higher.", "In 15 random cases on flat metals, two more layers with a finer k-mesh and more vacuum changed barriers by a mean of 0.01 eV (2% of their mean size) and at most 0.03 eV, and adsorption energies by a mean of 0.04 eV (1% or less of their mean size) and at most 0.14 eV. In 1 case the larger cell gave no barrier. In one more the two cells' lowest sites were unlike structures, 2.8 eV apart.", "In 11 random cases on flat metals, a wider cell changed barriers by a mean of 0.01 eV (3% of their mean size) and at most 0.07 eV, and adsorption energies by a mean of 0.04 eV (1% of their mean size) and at most 0.11 eV. In one more the two cells' lowest sites were unlike structures, 1.1 eV apart."], "meanings": "An adsorption energy is from the clean slab and the free atom, and is negative where the atom binds. A barrier for hopping is the highest saddle on the lowest route that was found from the adatom's lowest site to a copy of it, less that site's energy. A structure counts as rearranged, and not as a site, if an atom of the slab has left its place, or if the adatom lies over 2 Å below where it would touch the slab from above (by covalent radii).", "doubts": ["Some of these results are doubtful; see the notes after them."], "energies_eV": {"barrier for hopping, in the easiest direction": {"PBEsol": 0.043, "r²SCAN+rVV10": 0.07, "RPBE": 0.138}, "adsorption energy": {"PBEsol": -5.033, "r²SCAN+rVV10": -4.735, "RPBE": -4.248}}, "agreement_between_methods": ["The barrier for hopping spans 0.095 eV among these 3 methods, or 114% of their mean size.", "The adsorption energy spans 0.785 eV among these 3 methods, or 17% of their mean size.", "They agree on the sign of each energy that more than one of them gives."], "rates_per_second": {"about": "At 25, 100, 250 and 400 °C, for crossing one copy of that saddle from the site that its barrier counts from, by transition-state theory with no tunnelling or recrossing. The prefactors haven't been checked against measurements, and an error of 0.1 eV in a barrier changes a rate 49-fold at 25 °C and 5.6-fold at 400 °C.", "hopping, in the easiest direction": {"prefactor": "6.2e12, 7.8e12, 1.1e13, 1.4e13 (assumed to be kT/h, so these rates may be tenfold off or more)", "note": "The barrier is under 3 kT from 25 °C in PBEsol and r²SCAN+rVV10, and from 400 °C in RPBE. The motion is then no longer by separate hops, and the rate is only a scale.", "PBEsol": "1.2e12, 2.0e12, 4.2e12, 6.7e12", "r²SCAN+rVV10": "4.1e11, 8.8e11, 2.3e12, 4.2e12", "RPBE": "2.9e10, 1.1e11, 5.1e11, 1.3e12", "fastest_over_slowest": "40, 19, 8.2, 5.1"}}, "routes_in_PBEsol": {"barrier for hopping, in the easiest direction": "Routes of this height span the whole plane. On the corrected potential one of them has 3 moves, of 0.9, 0.8 and 1.5 Å, and advances by (2.9, 0.0) Å."}, "sites_and_saddles_in_PBEsol": {"lowest site": {"place": "an hcp hollow (above an atom of the second layer)", "nearest_neighbours_A": "3 Ti at 2.56", "height_over_the_clean_slab's_outermost_atom_A": 1.89, "most_displaced_atom_of_the_slab": "Ti, by 0.12 Å", "adatom's_Hirshfeld_moment_muB_along_the_top_layer's": 0.0, "change_in_the_work_function_eV": 0.1, "atoms_around_the_adatom_A": "Ge 0.00 0.00 0.00; Ti 1.42 -0.83 -1.96; Ti -0.01 1.64 -1.96; Ti -1.43 -0.83 -1.96; Ti 2.89 1.67 -1.78; Ti -0.01 -3.35 -1.79; Ti -2.91 1.67 -1.79; Ti -0.01 -0.01 -4.16"}, "saddle of the hop": {"energy_over_the_lowest_site_eV": 0.043, "place": "a bridge", "nearest_neighbours_A": "1 Ti at 2.51, 1 Ti at 2.52, 1 Ti at 2.76, 1 Ti at 2.99", "height_over_the_clean_slab's_outermost_atom_A": 1.82, "most_displaced_atom_of_the_slab": "Ti, by 0.26 Å", "adatom's_Hirshfeld_moment_muB_along_the_top_layer's": 0.0, "change_in_the_work_function_eV": 0.07, "adatom's_rough_share_of_the_motion_along_the_path": 0.71, "atoms_around_the_adatom_A": "Ge 0.00 0.00 0.00; Ti 1.48 -0.15 -2.02; Ti -1.52 -0.15 -2.00; Ti -0.02 2.19 -1.68; Ti -0.02 -2.51 -1.62; Ti 2.93 2.35 -1.75; Ti -0.03 0.73 -4.09; Ti -2.97 2.35 -1.76"}, "other site 1": {"energy_over_the_lowest_site_eV": 0.004, "place": "a bridge", "nearest_neighbours_A": "2 Ti at 2.50, 1 Ti at 2.74, 1 Ti at 2.77", "height_over_the_clean_slab's_outermost_atom_A": 1.62, "most_displaced_atom_of_the_slab": "Ti, by 0.33 Å", "adatom's_Hirshfeld_moment_muB_along_the_top_layer's": -0.01, "change_in_the_work_function_eV": 0.05, "atoms_around_the_adatom_A": "Ge 0.00 0.00 0.00; Ti 0.85 1.48 -1.83; Ti -0.86 -1.47 -1.83; Ti -1.97 1.13 -1.53; Ti 2.02 -1.17 -1.49; Ti 0.68 -0.40 -3.80; Ti -0.77 3.75 -1.54; Ti -3.64 -1.21 -1.54; Ti 3.66 1.33 -1.55"}}, "in_the_other_searches": {"r²SCAN+rVV10": {"lowest site": {"place": "an hcp hollow (above an atom of the second layer)", "nearest_neighbours_A": "3 Ti at 2.59", "size_of_the_adatom's_moment_muB": 0.11}, "saddle of the easiest hop": {"place": "0.4 Å from a bridge", "nearest_neighbours_A": "1 Ti at 2.45, 1 Ti at 2.61, 1 Ti at 2.88", "size_of_the_adatom's_moment_muB": 0.11}}, "RPBE": {"lowest site": {"place": "an hcp hollow (above an atom of the second layer)", "nearest_neighbours_A": "3 Ti at 2.62", "size_of_the_adatom's_moment_muB": 0.03}, "saddle of the easiest hop": {"place": "a bridge", "nearest_neighbours_A": "2 Ti at 2.57, 1 Ti at 2.87", "size_of_the_adatom's_moment_muB": 0.05}}}, "clean_surface": {"work_function_eV": {"PBEsol": 4.47, "r²SCAN+rVV10": 4.04, "RPBE": 4.0}, "top_layer's_d_band_centre_from_the_Fermi_level_eV": {"PBEsol": {"Ti": 1.05}}, "largest_Hirshfeld_moment_of_an_atom_muB": {"PBEsol": 0.77, "r²SCAN+rVV10": 1.68, "RPBE": 1.19}}, "free_atom": {"moment_muB": {"PBEsol": 2.0, "r²SCAN+rVV10": 2.0, "RPBE": 2.0}}, "notes_on_the_results": {"doubts": ["For the lowest site, saddle of the hop, other site 1 and clean slab, the program warned in PBEsol that it couldn't confirm the electronic state as the lowest."]}, "run_times": ["r²SCAN+rVV10 relaxation of a bulk metal in the DFT code (2 atoms): 12 s on 8 vCPUs (AMD EPYC).", "r²SCAN+rVV10 relaxation of a clean slab (64 atoms): 1,138 s on 16 vCPUs (AMD EPYC).", "PBEsol relaxation of a bulk metal in the DFT code (2 atoms): 9 s on 8 vCPUs (AMD EPYC).", "PBEsol relaxation of a clean slab, 2 runs (64 atoms): 132 to 874 s each on 16 vCPUs (AMD EPYC).", "search for sites and paths on the learned potential PET-MAD-S v1.6.0 (65 atoms): 126 s on 8 vCPUs (Intel Xeon).", "PBEsol single points that steer the search in the DFT code, 4 runs (65 atoms): 187 to 534 s each on 16 vCPUs (AMD EPYC, Intel Xeon).", "search for sites and paths on the learned potential PET-OMAD-S v1.0.0, corrected to the DFT points so far, 10 runs (65 atoms): 65 to 489 s each on 8 vCPUs (AMD EPYC, Intel Xeon).", "PBEsol points that settle a minimum, and its search for lower states, in the DFT code, 4 runs (65 atoms): 1,412 to 1,773 s each on 16 vCPUs (AMD EPYC).", "PBEsol points that settle a saddle, and its search for lower states, in the DFT code, 3 runs (65 atoms): 1,857 to 2,588 s each on 16 vCPUs (AMD EPYC, Intel Xeon).", "PBEsol single point of a clean slab, with the search for lower states, in the DFT code (64 atoms): 888 s on 16 vCPUs (AMD EPYC).", "PBEsol states of a free atom in the DFT code (1 atoms): 44 s on 8 vCPUs (Intel Xeon).", "PBEsol single points for the adatom's vibrations in the DFT code, 2 runs (65 atoms): 322 to 617 s each on 16 vCPUs (AMD EPYC, Intel Xeon).", "r²SCAN+rVV10 single point of a clean slab, with the search for lower states, in the DFT code (64 atoms): 332 s on 16 vCPUs (AMD EPYC).", "r²SCAN+rVV10 states of a free atom in the DFT code (1 atoms): 199 s on 8 vCPUs (Intel Xeon).", "r²SCAN+rVV10 points that settle a saddle, and its search for lower states, in the DFT code, 2 runs (65 atoms): 597 to 2,821 s each on 16 vCPUs (AMD EPYC, Intel Xeon).", "r²SCAN+rVV10 points that settle a minimum, and its search for lower states, in the DFT code, 3 runs (65 atoms): 365 to 968 s each on 16 vCPUs (AMD EPYC, Intel Xeon).", "r²SCAN+rVV10 single points that steer the search in the DFT code (65 atoms): 423 s on 16 vCPUs (AMD EPYC 9755).", "RPBE relaxation of a bulk metal in the DFT code (2 atoms): 9 s on 8 vCPUs (AMD EPYC).", "RPBE relaxation of a clean slab, 2 runs (64 atoms): 93 to 278 s each on 16 vCPUs (AMD EPYC).", "RPBE single point of a clean slab, with the search for lower states, in the DFT code (64 atoms): 273 s on 16 vCPUs (AMD EPYC).", "RPBE states of a free atom in the DFT code (1 atoms): 73 s on 8 vCPUs (AMD EPYC 9755).", "RPBE points that settle a saddle, and its search for lower states, in the DFT code, 2 runs (65 atoms): 395 to 1,335 s each on 16 vCPUs (AMD EPYC, Intel Xeon).", "RPBE points that settle a minimum, and its search for lower states, in the DFT code, 4 runs (65 atoms): 251 to 1,660 s each on 16 vCPUs (AMD EPYC, Intel Xeon).", "RPBE single points that steer the search in the DFT code, 2 runs (65 atoms): 119 to 167 s each on 16 vCPUs (AMD EPYC)."]}